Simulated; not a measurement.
{"fragment": "SiCl", "formula": "SiCl", "covered_by": "O*, 16 in the cell, or 11.8 a nm²", "face": "Mo₃Si(110)", "about": "Part of a network of reactions for the thermal atomic layer deposition of Mo3Si on itself. The slab was cut from the crystal at rev-vdW-DF2's lattice (a = 4.891 Å), and is 6.7 Å thick, with its lowest 44% of atoms held and Si outermost. In rev-vdW-DF2 it had the lowest surface energy of 15 endings of 5 low-index faces that aren't polar, each in its smallest cell, at chemical potentials midway between those of the film's equilibria with its two neighbouring solids. In rev-vdW-DF2's tests of this slab with Cl, CO and an adatom, a finer k-mesh than the energies' moved an energy of adsorption by up to 0.008 eV (0.5%), a wider cell (where the site was the same) by 0.005 eV (0.3%), and more held layers by 0.05 eV (3.1%), where the percentages are of those energies' mean size.", "method": "Plane-wave PAW DFT in our DFT code. rev-vdW-DF2 made the structures and vibrations, from starts that learned potentials proposed, and r²SCAN+rVV10, optB88-vdW and RPBE are single points on those structures. optB88-vdW is close kin to rev-vdW-DF2, so their agreement shows little. RPBE has no dispersion, so it binds large fragments too weakly, to the slab and to each other. A star marks what is adsorbed. Energies are electronic, with no zero-point energy unless they say so. PET-MAD ran with D3 dispersion. The slab is Mo48Si24, with its lowest 32 atoms held, in a cell of 1.35 nm² by 22.5 Å, with a dipole correction. Its k-mesh is 2×2 shifted for structures and 3×3 shifted for energies, which are extrapolated from a Gaussian smearing of 0.2 eV. Each energy had a search for lower electronic states. rev-vdW-DF2's also tested for a magnet, and the other methods have spin only where it found one. In a bond or a structure the slab's atoms are marked (s) and the layer's (l), and z is from the slab's highest atom under the layer alone. Atoms count as bonded within 1.22 times the sum of their covalent radii plus 0.1 Å, and hollows of different stacking aren't told apart. Wavenumbers are with the slab held still, so by the reduced mass the stretch of a bond to one of its atoms is too low, by up to about half where that atom is much the lighter. The layer is held still too, so the stretch of a heavy atom's bond to one of its light atoms can be several times too low. The layer's copies are spectators, and whatever the equation names is added to them. Every structure has that same count, which stay whole on the slab but are arranged anew, and its energy is taken against the layer alone, as its own search arranged it, which needn't be the lowest way. What is added can squeeze the spectators into the rest of a small cell, which can cost more than on a wide face at this coverage. Only a metal atom that is added, bare or in a complex, may bond to spectators, and not if one of its ligands is their like. Any other bond to one counts as another species, and so as another step. Whether such a layer would form, or last at a process's temperature, isn't tested here.", "the_layer_alone_in_rev-vdW-DF2": {"copies_by_their_bonds": {"O to 2 Mo and 1 Si": 14, "O to 2 Si": 2}, "it_rebuilds_the_face": "It moves atoms of the slab by up to about 1.1 Å."}, "known_errors": ["Against 9 binding energies of H, O and small molecules on Ru, Rh and Ir, derived from measurements, the mean absolute error was 0.33 eV (29% of the mean size) in rev-vdW-DF2, 0.49 (43%) in r²SCAN+rVV10, 0.33 (29%) in optB88-vdW and 0.29 (25%) in RPBE. In rev-vdW-DF2, all of them were too strong. RPBE's error is mostly that of NH₃ and two alkanes, which it binds too weakly or not at all. In rev-vdW-DF2, 7 differences between them of over 0.2 eV (0.61 on average) were 25% off, and 100% had the right sign. So rev-vdW-DF2 missed our pass mark (0.2 eV and 25%, with differences under 50% off and 85% right in sign). Trends between faces are barely tested. No measured case had a halogen, a precursor or a large ligand, or was on Mo or a compound.", "That check is of clean faces. Among spectators only two values were checked, water's binding among O on Ru and CO's barrier to burning among O on Rh (with 0.44 of a layer, against the measured 0.5), and the mean absolute error was 0.18 eV (20% of the mean size) in rev-vdW-DF2, 0.33 (37%) in r²SCAN+rVV10, 0.18 (21%) in optB88-vdW and 0.27 (30%) in RPBE. These are too few for a pass.", "A lower arrangement may exist. A fragment that is no step's reactant has seldom had such a start.", "Of 161 random states and tops on covered faces, a search twice as long from another seed found one lower by over 0.1 eV for 29 (18%), by 1.12 eV at most, and only a higher one for 25. It found one for 1 of the 2 that had none.", "In 14 random cases with no spin in the narrower cells, VASP's r²SCAN+rVV10 gave the saddles' heights over their two ends within 0.008 eV of this program's on average (1.0% of their mean size), and 0.04 eV at worst."], "search": "The learned potential PET-MAD relaxed 120 starts, and then 64 changes to the lowest. One more had DFT's state on the clean face, held while the spectators settled. Some were set aside, as it bonded to a spectator (57 starts); one of the slab's atoms left its site (3 starts); it broke up (3 starts). Another learned potential relaxed the lowest again. DFT relaxed 6 of the proposed structures.", "reaction": "SiH4(g) + HCl(g) → SiCl* + 2.5 H2(g)", "its_energy_eV": {"covered": {"rev-vdW-DF2": -0.69, "r²SCAN+rVV10": -0.92, "optB88-vdW": -0.55, "RPBE": -0.09, "range": "0.83 eV, 148% of their mean size (0.37 eV without RPBE)", "signs": "agree"}, "clean": {"rev-vdW-DF2": -1.5, "r²SCAN+rVV10": -1.52, "optB88-vdW": -1.42, "RPBE": -1.09}}, "rise_from_the_clean_face_eV": {"rev-vdW-DF2": 0.81, "r²SCAN+rVV10": 0.61, "optB88-vdW": 0.87, "RPBE": 0.99, "range": "0.38 eV, 46% of their mean size (0.26 eV without RPBE)", "signs": "agree"}, "in_rev-vdW-DF2": {"bonded": "Si to 3 Mo and 3 Si", "bonded_on_the_clean_face": "Si to 2 Mo and 2 Si", "bonds_to_the_slab_Å": {"Si1–Si(s)": [2.48, 2.53, 2.91], "Si1–Mo(s)": [2.49, 2.54, 2.63]}, "own_bonds_Å": {"Si1–Cl2": 2.06}, "bader_charge_e": -0.13, "bader_charges_e": {"Si1": 0.54, "Cl2": -0.67}, "work_function_eV": {"the_layer_alone": 5.89, "with_it": 5.98}, "wavenumbers_cm-1": "53 72 194 203 291 564", "to_the_nearest_spectators_Å": ["Si1–O(l) 3.06", "Si1–O(l) 3.47", "Si1–O(l) 3.66"], "structure_Å": "Si1 0.00 0.00 0.12; Cl2 0.22 0.27 2.15; Mo(s) -0.51 1.04 -2.13; Mo(s) 1.40 -0.51 -2.05; Mo(s) -1.17 -1.86 -1.05; Si(s) 1.70 1.70 -0.49; Si(s) -2.41 0.32 -0.58; Si(s) 1.43 -2.48 -0.39; O(l) 0.00 -3.06 0.26; O(l) 1.42 3.16 0.29; O(l) -3.53 0.89 0.42"}, "doubts": ["Some of these results are doubtful; see the notes after them."], "notes_on_the_results": {"doubts": ["SiCl*, with the layer, moves an atom of the slab by about 1.11 Å, so it doesn't simply lie on the face as that was cut.", "In rev-vdW-DF2 1 of 6 starts of SiCl* didn't stay as they were. The lowest of those bonded to a spectator, or changed or pushed off one, 0.64 eV below the given state, which may be short-lived."]}, "run_times": ["a search for a fragment's layers with the learned potential PET-MAD (104 atoms): 3,660 s on 16 vCPUs (AMD EPYC).", "anneals by molecular dynamics, and relaxations with a learned potential, and not DFT (88 atoms): 90 s on one shared H100.", "relaxations with a learned potential, and not DFT, 2 runs (88 to 90 atoms): 2 s each on one shared H100.", "rev-vdW-DF2 relaxation of a slab in our DFT code, 11 runs (88 to 90 atoms): 62 to 228 s each on 16 vCPUs (AMD EPYC, Intel Xeon).", "rev-vdW-DF2 single point on a slab in our DFT code, with a search for lower electronic states, 3 runs (88 to 90 atoms): 33 to 503 s each on 16 vCPUs (AMD EPYC).", "a search for a fragment's poses with the learned potential PET-MAD (74 atoms): 114 s on 16 vCPUs (AMD EPYC).", "a search for a fragment's poses among spectators with the learned potential PET-MAD (90 atoms): 524 s on 16 vCPUs (Intel Xeon).", "a search for spectators' places around a held fragment with the learned potential PET-MAD (90 atoms): 285 s on 16 vCPUs (AMD EPYC).", "r²SCAN+rVV10 single point on a slab in our DFT code, with a search for lower electronic states, 2 runs (88 to 90 atoms): 220 to 243 s each on 16 vCPUs (AMD EPYC, Intel Xeon).", "optB88-vdW single point on a slab in our DFT code, with a search for lower electronic states, 2 runs (88 to 90 atoms): 52 to 63 s each on 16 vCPUs (AMD EPYC).", "RPBE single point on a slab in our DFT code, with a search for lower electronic states, 2 runs (88 to 90 atoms): 64 to 102 s each on 16 vCPUs (AMD EPYC, Intel Xeon).", "rev-vdW-DF2 force constants of an adsorbate by finite differences in our DFT code (90 atoms): 243 s on 16 vCPUs (Intel Xeon)."]}